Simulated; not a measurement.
{"formula": "C12H12FeO6", "space_group": "P2_1/c", "property": "magnetocrystalline anisotropy and orbital moments", "method": {"name": "r²SCAN with spin–orbit coupling, by second variation with a local stand-in for r²SCAN's exchange–correlation kernel in the spins' response", "program": "dft", "known_error": "On insulators with first-row d³ or high-spin d⁵ ions in our tests, it missed the measured anisotropy by up to 0.35 meV per magnetic atom."}, "notes": ["These values belong to the calculated collinear order, which may well not be the real one, and another order would have others.", "Orbital moments are means over a site's atoms, within atomic spheres, in second variation, and positive where parallel to the atom's spin.", "The finest k-mesh has 256 points, with 303 empty bands and a smearing of 0.05 eV.", "The anisotropy is for 0 K, and includes the dipolar energy. We haven't tested the orbital moments against measurements.", "An element's sites are numbered as they come in the structure.", "The remaining notes are on the crystal's structure and ground state.", "Without a U, the gap in r²SCAN+rVV10 of a compound with moments on an open d shell can be several times too narrow.", "r²SCAN+rVV10 can choose the wrong magnetic order, or give one to a crystal that really has none."], "caution": "Some of these results are doubtful; see the notes after them.", "values": {"anisotropy_constant_MJ_per_m3": 0.0066, "anisotropy_energy_meV_per_magnetic_atom": 0.012, "easy_axis": "[−0.89 0 1]", "hard_axis": "[0.38 0 1]", "direction_is_clear_of_the_known_error": false, "spin_magnetisation_T": 0.16, "orbital_moments_μB": {"spins along [−0.89 0 1]": {"Fe": 0.043}, "spins along b": {"Fe": 0.032}}}, "structure": {"cell": {"a": 12.787, "b": 6.198, "c": 7.256, "beta": 93.32}, "sites": [["Fe", "2a", 0, 0, 0], ["H", "4e", 0.0823, 0.1008, 0.4106], ["H", "4e", 0.0796, 0.1199, 0.6266], ["H", "4e", 0.2437, 0.0778, 0.1126], ["H", "4e", 0.2969, 0.6059, 0.2083], ["H", "4e", 0.3659, 0.2133, 0.4662], ["H", "4e", 0.4594, 0.6501, 0.1454], ["C", "4e", 0.1466, 0.7506, 0.7533], ["C", "4e", 0.2532, 0.7448, 0.6932], ["C", "4e", 0.2946, 0.5626, 0.6258], ["C", "4e", 0.3989, 0.5356, 0.564], ["C", "4e", 0.4252, 0.1615, 0.9814], ["C", "4e", 0.4764, 0.6969, 0.5811], ["O", "4e", 0.0791, 0.2045, 0.5133], ["O", "4e", 0.0884, 0.5822, 0.7395], ["O", "4e", 0.1141, 0.5741, 0.3203]], "relaxed_in": "r²SCAN+rVV10", "starting_structure": "a measured one from the Crystallography Open Database"}, "ground_state": {"method": "r²SCAN+rVV10", "program": "dft", "energy_above_hull_meV_per_atom": 169, "magnetic_order": "ferromagnetic", "kind_of_order_is_decided_in_this_method": false}, "notes_on_the_results": {"notes": ["Spin–orbit coupling is added to the collinear state by second variation. In r²SCAN the spin moments within atomic spheres are Fe 3.57, O3 0.04 μB. Without spin–orbit coupling, and on a rough k-mesh, the gap is about 0.3 eV.", "The easiest direction comes out as [−0.89 0 1]. Spins along b cost 0.0118 meV per magnetic atom more, and along [0.38 0 1], the hardest, 0.2858. The barrier between the first two is K = 0.0066 MJ/m³, to within about 0.0002 from the k-points and their smearing. K is less than semilocal functionals usually miss by in an insulator, so which direction is easier isn't settled.", "In meV per magnetic atom, the energy along b less that along [−0.89 0 1] is made of +0.0324 from spin–orbit coupling in second variation and −0.0206 from the dipolar fields of every atom's moment, an anion's too (without a sample's shape). Half the change in each element's spin–orbit energy is Fe +0.0432, H +0.0000, C +0.0002, O −0.0147. That splits what two elements cause together equally between them, and would add up to the first part if second order were exact.", "The anisotropy field 2|K|/M would be 0.102 T and the hardness 0.56, but no field, magnetic hardness or energy product is given as a value, since K's sign isn't settled.", "The remaining notes are on the crystal's structure and ground state.", "Its volume ends 7% smaller than in the measured structure from which it began.", "The magnetic order is undecided, since the lowest states are too close to rank with confidence.", "The gap depends on the order: in r²SCAN+rVV10 and on the same k-points, another state, with opposed spins and no net moment, has a gap that is 0.11 eV wider."]}, "run_times": {"this_property": ["r²SCAN single point with force-theorem magnetic anisotropy, 2 runs (62 atoms, 32 k-points, spin-polarised): 2.2 min and 6.6 min (256-point k-mesh for the non-self-consistent bands) on 16 vCPUs (AMD EPYC).", "pymatgen, Ewald sums of magnetic dipoles: 1 s on 4 vCPUs (AMD EPYC).", "Together these used 2.4 vCPU-hours."]}}